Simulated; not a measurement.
{"formula": "C11H16Cl3N5Pd", "space_group": "P-1", "property": "point defect", "of": {"defect": "O on Cl's site", "site_is_one_of": [["Cl", "2i", 0.0538, 0.889, 0.7851], ["Cl", "2i", 0.2847, 0.1676, 0.5342], ["Cl", "2i", 0.3294, 0.4635, 0.284]]}, "method": {"name": "HSE06 supercell at one k-point, with the atoms held where r²SCAN+rVV10 left them after a search in PBEsol, and corrected for its size", "program": "VASP 6.6.1, with our DFT code for the band gap and the permittivities, and pydefect 0.10.1 for the correction"}, "notes": ["Charges from +1 to −1 were calculated, in a supercell of 144 atoms whose images lie 11.0 Å apart. There, at one mean-value k-point, away from Γ, VASP relaxed eleven defect structures with PBEsol, and then, with r²SCAN+rVV10, the best at each charge that the defect held. A relaxation stops, often at its first step in the second functional, once it is predicted to gain under 4 meV more in the first or 8 meV in the second, and that gain is counted. One that runs out of steps may have up to 50 meV left. The size correction (after Kumagai and Oba) uses a static permittivity of 3.1 to 4.5 by axis.", "Only the nearest neighbours are listed, so longer bonds may be left out.", "In such a compound of Pd, HSE06's gap may be too wide as well as too narrow, and the levels' depths err with it.", "The remaining notes are on the crystal's structure and ground state.", "In a crystal of molecules, the gap in r²SCAN+rVV10 was typically 35 to 45% narrower than by G₀W₀ in our tests."], "caution": "Some of these results are doubtful; see the notes after them.", "values": {"host_band_gap_eV": 3.86, "stable_charges": [0, -1], "transition_levels": [{"charges": "0/-1", "above_valence_band_eV": 2.32, "below_conduction_band_eV": 1.55}]}, "structure": {"cell": {"a": 8.2, "b": 8.446, "c": 11.504, "alpha": 79.25, "beta": 67.91, "gamma": 82.27}, "sites": [["Pd", "2i", 0.1022, 0.3167, 0.4334], ["C", "2i", 0.0083, 0.2031, 0.9653], ["C", "2i", 0.0507, 0.2225, 0.0675], ["C", "2i", 0.0933, 0.2885, 0.8464], ["C", "2i", 0.1764, 0.3273, 0.0528], ["C", "2i", 0.2137, 0.5765, 0.6358], ["C", "2i", 0.2132, 0.4005, 0.8312], ["C", "2i", 0.2547, 0.4183, 0.9352], ["C", "2i", 0.2668, 0.7812, 0.444], ["C", "2i", 0.3538, 0.8976, 0.1489], ["C", "2i", 0.378, 0.9776, 0.2492], ["C", "2i", 0.461, 0.9243, 0.8058], ["N", "2i", 0.0506, 0.5617, 0.6541], ["N", "2i", 0.1038, 0.803, 0.4496], ["N", "2i", 0.2973, 0.4944, 0.7135], ["N", "2i", 0.3174, 0.6767, 0.5346], ["N", "2i", 0.4004, 0.8562, 0.3515], ["H", "2i", -0.0138, 0.4863, 0.733], ["H", "2i", 0.088, 0.8803, 0.0228], ["H", "2i", 0.0835, 0.8863, 0.3799], ["H", "2i", 0.0711, 0.2626, 0.765], ["H", "2i", 0.2119, 0.3395, 0.1323], ["H", "2i", 0.2454, 0.8181, 0.1894], ["H", "2i", 0.2618, 0.0589, 0.2904], ["H", "2i", 0.3496, 0.5035, 0.9235], ["H", "2i", 0.3284, 0.9898, 0.0765], ["H", "2i", 0.3421, 1.0026, 0.8446], ["H", "2i", 0.4186, 0.5292, 0.7009], ["H", "2i", 0.4427, 0.6861, 0.5293], ["H", "2i", 0.4471, 0.8668, 0.733], ["H", "2i", 0.4737, 0.8241, 0.1039], ["H", "2i", 0.4732, 0.8301, 0.8817], ["H", "2i", 0.4835, 0.151, 0.6345], ["Cl", "2i", 0.0538, 0.889, 0.7851], ["Cl", "2i", 0.2847, 0.1676, 0.5342], ["Cl", "2i", 0.3294, 0.4635, 0.284]], "relaxed_in": "r²SCAN+rVV10", "starting_structure": "a measured one from the Crystallography Open Database"}, "ground_state": {"method": "r²SCAN+rVV10", "program": "our DFT code", "energy_above_hull_meV_per_atom": 199, "magnetic_order": "none"}, "notes_on_the_results": {"notes": ["VASP then ran HSE06 on two of the defect's structures and on the perfect cell, with the atoms held. Those are the states that were stable in r²SCAN or might become so, and the hybrid hasn't tested any other charge. The valence-band top is the perfect cell's highest level, moved by r²SCAN's step from its k-point to the true top, and the gap of 3.9 eV is HSE06's by our DFT code.", "As the Fermi level rises through the gap, the defect's charge goes from 0 to −1. (0/−1) lies 2.32 eV above the valence-band top and 1.55 eV below the conduction-band bottom. No positive state was found to be stable in the gap.", "Counting from the valence-band top, the study from r²SCAN+rVV10's energies, in the same gap, has (0/−1) at 2.26 eV.", "At a charge of −1, it has 1 C at 1.28 Å, where Cl had 1 C at 1.74 Å, and lies 0.4 Å off the site. At a charge of 0, with one unpaired electron and 63% of the atoms' spin on one O and two C, it has 1 C at 1.26 Å, where Cl had 1 C at 1.74 Å, and lies 0.5 Å off the site.", "It didn't settle on every site, so a lower one may have been missed.", "The remaining notes are on the crystal's structure and ground state.", "Its volume ends 7% smaller than in the measured structure from which it began. The calculation leaves out thermal and zero-point expansion."], "on_the_method": {"known_error": "Only two deep acceptors' levels were checked, which were 0.06 and 0.13 eV deeper than measured."}}, "run_times": {"this_property": ["Our DFT code, r²SCAN single point, 2 runs (72 atoms): 17 s (18 k-points) and 48 s (72 k-points) on 16 vCPUs (Intel Xeon).", "Our DFT code, r²SCAN single point with band energies, 4 runs (72 atoms): from 16 s (36 k-points, bands at 4 k-points) to 73 s (18 k-points, bands at 60 k-points) on 16 vCPUs, summing to 3.2 min.", "Our DFT code, HSE06 single point with band energies (72 atoms, 12 k-points, bands at 3 k-points): 5.2 min on 32 vCPUs (Intel Xeon).", "Our DFT code, r²SCAN DFPT Γ-point phonons, permittivity and Born charges with their ground state (72 atoms, 24 k-points, further k-points of its own for the field's response): 7.3 min on 16 vCPUs (Intel Xeon).", "pydefect, finite-size charge corrections, 10 runs: 2 to 4 s each on 4 vCPUs, summing to 23 s.", "Its runs, timed or not, include those on the perfect crystal, and the semilocal search for the defect's structures."]}}